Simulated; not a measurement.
{"formula": "C12H12CdCl2N2", "space_group": "C2/c", "property": "Bader charges", "method": {"name": "r²SCAN+rVV10, with Bader's analysis of the density", "program": "our DFT code", "known_error": "In our tests on over 100 crystals, our DFT code's and VASP's mean charges of an element differed by 0.01 e in the median, and by about 0.3 e at most, in perchlorates, where our DFT code's match a calculation with all the electrons."}, "notes": ["Sites are numbered by element in the order of the structure's list, and are given only where an element's atoms differ by 0.05 e or more.", "A Bader charge is not an oxidation state: in a salt it's usually smaller, and in an alloy it also counts how the atoms share the space.", "Our own script averages the atoms' charges, and gives any maximum of the density on a bond between two like atoms of a non-metal or metalloid to those atoms.", "The remaining notes are on the crystal's structure and ground state.", "The gap in r²SCAN+rVV10 is typically 20 to 30% too narrow, by our tests."], "structure": {"cell": {"a": 19.639, "b": 9.217, "c": 7.097, "beta": 105.62}, "sites": [["N", "8f", 0.0645, 0.2041, 0.3815], ["H", "8f", 0.0504, 0.1583, 0.8327], ["H", "8f", 0.1492, 0.3187, 0.5457], ["H", "8f", 0.1699, 0.1458, 0.0454], ["H", "8f", 0.2358, 0.2855, 0.3044], ["H", "8f", 0.2493, 0.0679, 0.8385], ["H", "8f", 0.2167, 0.4647, 0.3612], ["Cd", "4e", 0, 0.4136, 0.25], ["C", "8f", 0.0359, 0.0751, 0.3179], ["C", "8f", 0.0731, 0.053, 0.8786], ["C", "8f", 0.13, 0.2104, 0.4988], ["C", "8f", 0.1411, 0.0456, -0.0004], ["C", "8f", 0.172, 0.0886, 0.5606], ["C", "8f", 0.2457, 0.1026, 0.6889], ["Cl", "8f", 0.0826, 0.4174, 0.9959]], "relaxed_in": "r²SCAN+rVV10", "starting_structure": "a measured one from the Crystallography Open Database"}, "values": {"mean_charges_e": {"N": -1.33, "H": 0.06, "Cd": 1.23, "C": 0.17, "Cl": -0.69}, "charges_of_unlike_sites_e": {"H1": 0.11, "H2": 0.09, "H3": 0.07, "H4": 0.02, "H5": 0.04, "H6": 0.05, "C1": 0.55, "C2": -0.02, "C3": 0.55, "C4": -0.03, "C5": 0.0, "C6": -0.02}, "mean_basin_volumes_Å3": {"N": 13.9, "H": 6.6, "Cd": 16.0, "C": 9.7, "Cl": 32.8}}, "ground_state": {"method": "r²SCAN+rVV10", "program": "our DFT code", "energy_above_hull_meV_per_atom": 153, "magnetic_order": "none"}, "notes_on_the_results": {"notes": ["The remaining notes are on the crystal's structure and ground state.", "Its volume ends 5% smaller than in the measured structure from which it began. The calculation leaves out thermal and zero-point expansion."]}, "run_times": {"this_property": ["Our DFT code, r²SCAN+rVV10 single point with Bader charges (58 atoms, 64 k-points): 28 s on 16 vCPUs (AMD EPYC)."]}}